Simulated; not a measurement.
{"formula": "ZrTi2Ni9", "space_group": "R-3m", "property": "Bader charges", "method": {"name": "r²SCAN, with Bader's analysis of the density", "program": "our DFT code", "known_error": "In our tests on over 100 crystals, our DFT code's and VASP's mean charges of an element differed by 0.01 e in the median, and by about 0.3 e at most, in perchlorates, where our DFT code's match a calculation with all the electrons."}, "notes": ["A Bader charge is not an oxidation state: in a salt it's usually smaller, and in an alloy it also counts how the atoms share the space.", "Our own script averages the atoms' charges, and gives any maximum of the density on a bond between two like atoms of a non-metal or metalloid to those atoms.", "Electrons between the atoms, as in an electride, count as an atom's unless the density has a maximum there."], "structure": {"cell": {"a": 5.125, "c": 18.794}, "sites": [["Zr", "3a", 0, 0, 0], ["Ti", "6c", 0, 0, 0.2188], ["Ni", "9e", 0.5, 0, 0], ["Ni", "18h", 0.1587, 0.8413, 0.5545]], "relaxed_in": "r²SCAN", "starting_structure": "a calculated one from the Materials Project"}, "values": {"mean_charges_e": {"Zr": 1.56, "Ti": 1.48, "Ni": -0.5}, "mean_basin_volumes_Å3": {"Zr": 11.7, "Ti": 9.1, "Ni": 12.5}}, "ground_state": {"method": "r²SCAN", "program": "our DFT code", "energy_above_hull_meV_per_atom": 21, "magnetic_order": "none"}, "run_times": {"this_property": ["Our DFT code, r²SCAN single point with Bader charges (12 atoms, 675 k-points): 35 s on 4 vCPUs (AMD EPYC)."]}}